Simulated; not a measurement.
{"formula": "SrSn2O3", "space_group": "Pcca", "property": "refractive index and optical absorption", "method": {"name": "r²SCAN+rVV10 by independent particles, moved to HSE06's gap, without excitons, local fields, phonons or spin–orbit coupling", "program": "dft", "known_error": "In our tests on 54 crystals with direct gaps over 1.2 eV, it missed the refractive index measured below the gap by 3% on average, while Abbe numbers were about a quarter too high, and absorption near the edge was often only half the measured."}, "notes": ["Local fields would lower the index and the absorption most for light polarised perpendicular to its layers. In our tests on four layered semiconductors, that index less the one within the layers was 0.2 to 0.6 too high, so a large birefringence may be half the real one, and a small one many times too small or of the wrong sign.", "The onsets share the error of HSE06's gap. In our tests on 31 oxides and halides of Zn, Cd, Ga, In, Ge, Sn or Sb, HSE06's gap was nearly always narrower than the measured one, by 0.55 eV on average.", "Coordinates of k are in the reciprocal axes of the conventional cell.", "The remaining notes are on the crystal's structure and ground state.", "The gap in r²SCAN+rVV10 is typically 20 to 30% too narrow, by our tests."], "values": {"refractive_index_at_long_wavelengths": 2.01, "electronic_permittivity": 4.05, "refractive_index_at_589_nm": 2.12, "refractive_index_at_589_nm_by_polarisation": {"along a": 2.21, "along b": 2.01, "along c": 2.13}, "birefringence_at_long_wavelengths": 0.146, "birefringence_at_589_nm": 0.2, "abbe_number": 12, "onset_of_direct_absorption_at_1_per_μm_eV": 3.19, "onset_above_band_gap_eV": 0.44, "onset_of_direct_absorption_at_10_per_μm_eV": 3.65, "direct_absorption_at_589_nm_per_μm": 0, "efficiency_of_an_ideal_solar_cell_0.5_μm_thick_by_direct_absorption_percent": 2.5}, "structure": {"cell": {"a": 5.686, "b": 9.64, "c": 9.831}, "sites": [["Sr", "4d", 0.25, 0, 0.1241], ["Sn", "8f", 0.1326, 0.2878, 0.4097], ["O", "4c", 0, 0.164, 0.25], ["O", "8f", 0.0722, 0.1637, 0.9511]], "relaxed_in": "r²SCAN+rVV10", "starting_structure": "a calculated one from the Open Quantum Materials Database"}, "ground_state": {"method": "r²SCAN+rVV10", "program": "dft", "energy_above_hull_meV_per_atom": 139, "magnetic_order": "none"}, "notes_on_the_results": {"notes": ["Every transition is moved up by 0.56 eV, which makes the least direct gap 2.99 eV, as in HSE06. The band gap in HSE06 is 2.76 eV, and without phonons nothing is absorbed between the two.", "The transition across r²SCAN+rVV10's least direct gap, at a point near k = (0.38, 0.44, 0), is forbidden or nearly so: its Kane energy 2|p|²/m is under 0.01 eV. The first transition at that point whose mean Kane energy is 1 eV or more lies 0.87 eV higher.", "Some polarisation reaches 1 per μm at 3.15 eV, and at 3.64 eV all of them do, a spread of 0.49 eV. By axis, it is first reached at 3.15 eV along a, 3.64 eV along b and 3.23 eV along c.", "Up to 10 eV, the mean ε₂, smoothed, has peaks of 5.4 at 4.3 eV and 3.8 at 7.4 eV.", "Sunlight (AM1.5G) offers 3.4 mA/cm² above the band gap of 2.76 eV, of which a film 500 nm thick on a mirror, with no reflection at its front, absorbs 1.1 by direct transitions. With only the radiative loss of a perfect absorber with that gap, a film's efficiency would be 2.5%."]}, "run_times": {"this_property": ["HSE06 single point with band energies (24 atoms, 16 k-points, bands at 3 k-points): 43 s on 32 vCPUs (AMD EPYC).", "r²SCAN+rVV10 single point with independent-particle optics, 2 runs (24 atoms, 45 k-points): 23 s (1 k-point for the optics, 60 empty bands) and 4.2 min (121 empty bands) on 16 vCPUs.", "Together these used 95 vCPU-minutes."]}}